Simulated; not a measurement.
{"material": "amorphous Si₅₉Ge₃₀B₁₁ oxide", "family": "silicate glasses and oxynitrides", "design": {"base": "Si", "second": "B", "second_percent": 11, "third": "Ge", "third_percent": 30, "fourth": null, "fourth_percent": 0, "nitrogen": 0}, "nominal_atomic_percent": {"B": 3.74, "Ge": 10.19, "O": 66.04, "Si": 20.03}, "method": "One cell of this glass, which learned potentials quenched from the melt and DFT then relaxed. One cell's values scatter about the glass's. Springs kept the hot anions from pairing. So fast a quench leaves more disorder than a real glass has, and the composition may really crystallise or unmix. VASP then calculated the cells in r²SCAN+rVV10 at one k-point, without spin. A cell counts as relaxed if no force is over 0.15 eV/Å. A learned potential proposes how the ions follow a strain or a field, and directions in which it slides are pinned. That can leave one cell's modulus a fifth too high. The moduli are Voigt's averages, an upper bound. Neighbours are counted within 1.32 times the cation's usual distance to its three nearest anions, and their means are over the cations. The mean bond length averages each kind of bond's median. The formation energy is from the elements' crystals and molecules, whose runs had their own cutoff and k-meshes, with no correction. The electrons' responses are plain r²SCAN's. The spectrum is of independent electrons on a finer mesh, with the empty bands raised by HSE06's shift. Tauc's line is fitted where α is 30,000 to 200,000 per cm, and no gap is given where it ends well below the cells' lowest transitions. The index is at 633 nm, from ε∞ in a finite field, with that spectrum's dispersion.", "check_against_measurements": {"summary": "Against measurements on dense films and bulk glasses of oxides and oxynitrides, this method's mean error, and its root-mean-square error in a change, were: density 1% low and 5% (45 cases); Young's modulus 18% low and 21% (29 cases); index 1% high and 3% (34 cases); dielectric constant κ 3% low and 37% (76 cases); Tauc gap 13% low and 23% (31 cases, and 1 with no value). Over amorphous materials of all sorts, they were 1% high and 2% for 50 bond lengths, and 1% high and 13% for 53 coordination numbers. No formation energy or thermal conductivity was compared.", "properties": {"density": {"bar": "met", "least_change_taken_as_resolved": "12%"}, "Young's modulus": {"bar": "missed, with an error in a change of 21% (23% among films), against a bar of 11% and 64% for predicting no change", "least_change_taken_as_resolved": "26%"}, "refractive index": {"bar": "missed, with an error in a change of 4.1% among films, against a bar of 3.5% and 19% for predicting no change", "least_change_taken_as_resolved": "7%"}, "dielectric constant κ": {"bar": "missed, with an error in a change of 37% (45% among films), against a bar of 15% and 90% for predicting no change", "least_change_taken_as_resolved": "57%"}, "Tauc gap": {"bar": "missed, with an error in a change of 23%, against a bar of 9% and 39% for predicting no change", "least_change_taken_as_resolved": "26%"}, "mean bond length": {"bar": "missed, with an error in a change of 2.7% among films, against a bar of 2% and 22% for predicting no change", "least_change_taken_as_resolved": "4%"}, "mean coordination number": {"bar": "missed, with an error in a change of 13% (15% among films), against a bar of 10% and 69% for predicting no change", "least_change_taken_as_resolved": "17%"}}}, "atoms_in_the_cell": {"B": 4, "Ge": 10, "O": 66, "Si": 20}, "density_g_per_cm3": 2.617, "youngs_modulus_gpa": 44.364, "mean_coordination": 3.882, "mean_bond_length_angstrom": 1.633, "formation_energy_ev_per_atom": -2.539, "bulk_modulus_gpa": 27.294, "shear_modulus_gpa": 18.047, "failures": [], "structure_from_the_learned_potential": {"cubic_cell_side_angstrom": 11.594, "positions_angstrom": {"B": [[11.534, 9.67, 6.61], [0.014, 9.324, 2.518], [4.212, 7.727, 8.28], [9.82, 6.004, 11.176]], "Ge": [[11.545, 0.93, 6.597], [4.166, 0.394, 7.964], [6.583, 8.582, 5.882], [2.459, 8.344, 1.119], [6.218, 9.849, 8.608], [11.001, 7.32, 7.984], [2.837, 5.085, 4.519], [1.2, 0.058, 3.683], [8.586, 2.34, 2.945], [3.756, 11.098, 1.943]], "O": [[3.607, 0.26, 9.599], [7.834, 8.317, 4.692], [9.112, 5.309, 10.23], [5.736, 6.988, 6.027], [9.397, 7.221, 0.038], [10.652, 0.464, 0.77], [2.503, 4.633, 2.89], [10.172, 1.64, 3.027], [1.664, 9.67, 8.779], [10.965, 10.893, 6.826], [1.338, 5.169, 5.386], [3.905, 1.905, 7.151], [5.851, 2.392, 0.445], [1.026, 1.247, 2.41], [0.851, 1.577, 7.98], [7.235, 9.327, 7.273], [4.819, 8.845, 8.79], [3.818, 9.416, 1.434], [5.086, 9.053, 4.95], [2.479, 4.193, 7.564], [10.738, 8.583, 6.82], [5.49, 4.458, 10.265], [3.864, 3.925, 5.351], [3.028, 6.726, 1.317], [10.118, 1.933, 6.456], [0.829, 6.342, 7.72], [7.783, 2.842, 4.455], [1.015, 0.904, 5.205], [5.85, 11.507, 8.161], [5.84, 7.1, 3.36], [3.132, 0.411, 0.597], [1.748, 4.562, 0.363], [10.452, 8.84, 1.969], [11.281, 3.005, 0.952], [6.661, 11.478, 0.035], [7.054, 9.457, 10.054], [3.453, 6.734, 4.498], [7.694, 1.308, 1.918], [1.424, 1.332, 10.55], [10.612, 1.14, 9.781], [4.531, 6.477, 8.721], [5.121, 4.143, 7.687], [2.86, 11.155, 3.443], [5.276, 0.324, 2.202], [9.496, 6.473, 7.91], [1.85, 8.479, 11.093], [0.02, 10.36, 10.689], [10.974, 5.469, 0.062], [11.313, 8.023, 9.553], [8.961, 4.08, 2.713], [8.107, 9.358, 0.881], [0.236, 3.516, 9.989], [9.049, 10.944, 10.611], [8.951, 3.905, 7.921], [8.373, 7.234, 2.383], [3.658, 2.627, 10.706], [11.473, 3.998, 7.221], [7.077, 5.67, 8.585], [4.275, 4.434, 0.971], [3.389, 10.732, 7.042], [9.693, 4.363, 5.395], [11.571, 10.4, 3.386], [1.262, 9.489, 6.244], [1.216, 8.719, 2.275], [7.703, 5.686, 4.419], [3.176, 7.994, 7.407]], "Si": [[4.881, 7.421, 4.653], [0.381, 1.961, 9.497], [7.444, 7.091, 3.67], [8.518, 4.334, 4.29], [2.996, 1.155, 10.786], [10.013, 3.533, 6.743], [11.194, 1.615, 1.758], [7.719, 10.318, 11.238], [1.152, 4.938, 6.986], [3.838, 3.519, 6.944], [10.509, 11.524, 10.856], [5.547, 5.21, 8.821], [6.313, 1.005, 1.145], [9.129, 8.173, 1.316], [0.813, 9.124, 10.039], [4.843, 3.49, 11.387], [2.441, 9.463, 7.369], [2.869, 5.12, 1.382], [8.65, 5.322, 8.683], [0.259, 4.117, 11.52]]}}, "structure_relaxed_by_dft": {"cubic_cell_side_angstrom": 11.485, "positions_angstrom": {"B": [[11.413, 9.567, 6.456], [0.021, 9.268, 2.497], [4.137, 7.635, 8.152], [9.701, 5.984, 11.089]], "Ge": [[11.427, 0.918, 6.552], [4.098, 0.38, 7.856], [6.499, 8.535, 5.801], [2.491, 8.285, 1.064], [6.14, 9.745, 8.552], [10.894, 7.263, 7.911], [2.759, 5.071, 4.46], [1.242, 0.053, 3.694], [8.555, 2.255, 2.957], [3.78, 10.978, 1.961]], "O": [[3.417, 0.204, 9.444], [7.758, 8.223, 4.631], [9.004, 5.257, 10.157], [5.619, 6.956, 5.961], [9.278, 7.216, 0.008], [10.582, 0.45, 0.818], [2.406, 4.578, 2.845], [10.166, 1.624, 3.089], [1.604, 9.555, 8.572], [10.826, 10.772, 6.727], [1.276, 5.14, 5.351], [3.862, 1.873, 7.011], [5.917, 2.414, 0.501], [1.111, 1.24, 2.401], [0.845, 1.544, 7.943], [7.158, 9.263, 7.2], [4.726, 8.755, 8.692], [3.879, 9.303, 1.423], [5.016, 9.033, 4.858], [2.459, 4.138, 7.504], [10.655, 8.453, 6.674], [5.48, 4.443, 10.191], [3.831, 3.939, 5.275], [3.016, 6.661, 1.302], [9.986, 1.899, 6.407], [0.841, 6.283, 7.717], [7.7, 2.749, 4.443], [1.05, 0.936, 5.195], [5.777, 11.42, 8.167], [5.742, 7.048, 3.29], [3.131, 0.342, 0.585], [1.749, 4.523, 0.296], [10.348, 8.755, 1.984], [11.179, 2.998, 0.982], [6.579, 11.366, 0.006], [6.978, 9.301, 9.984], [3.343, 6.731, 4.403], [7.737, 1.193, 1.897], [1.402, 1.436, 10.54], [10.482, 1.14, 9.727], [4.425, 6.39, 8.621], [5.101, 4.068, 7.62], [2.895, 11.01, 3.469], [5.278, 0.349, 2.228], [9.402, 6.408, 7.827], [1.93, 8.411, 10.906], [0.116, 10.31, 10.595], [10.849, 5.463, 0.12], [11.172, 7.986, 9.476], [8.851, 4.008, 2.688], [7.963, 9.268, 0.969], [0.154, 3.538, 9.886], [8.999, 10.749, 10.565], [8.811, 3.852, 7.871], [8.319, 7.078, 2.371], [3.75, 2.528, 10.586], [11.34, 3.951, 7.186], [6.989, 5.688, 8.487], [4.247, 4.356, 0.996], [3.388, 10.615, 6.88], [9.569, 4.34, 5.355], [11.468, 10.318, 3.401], [1.247, 9.434, 6.037], [1.238, 8.731, 2.178], [7.52, 5.58, 4.386], [3.142, 7.898, 7.226]], "Si": [[4.78, 7.401, 4.577], [0.353, 1.978, 9.439], [7.341, 6.991, 3.626], [8.389, 4.264, 4.258], [2.965, 1.119, 10.686], [9.88, 3.497, 6.697], [11.152, 1.606, 1.787], [7.631, 10.179, 11.165], [1.129, 4.89, 6.951], [3.812, 3.487, 6.854], [10.431, 11.404, 10.794], [5.485, 5.169, 8.736], [6.319, 0.989, 1.154], [9.025, 8.095, 1.339], [0.84, 9.056, 9.903], [4.867, 3.448, 11.303], [2.411, 9.365, 7.175], [2.839, 5.06, 1.355], [8.542, 5.284, 8.612], [0.233, 4.111, 11.423]]}}, "run_times": ["melt and quench on the learned potential PET-MAD-S 1.6 (with VASP's single points, to correct its pressure), 6 runs (98 to 100 atoms): 6,222 to 13,178 s each on 4 vCPUs (AMD EPYC).", "r²SCAN+rVV10 relaxation in VASP, 6 runs (98 to 100 atoms): 395 to 1,220 s each on 16 vCPUs (AMD EPYC, Intel Xeon).", "r²SCAN response to a field in VASP, 4 runs (100 atoms): 1,898 to 2,149 s each on 16 vCPUs (AMD EPYC).", "r²SCAN response to a field in VASP (again, by damped steps, as the Born charges had missed their sum rule), 3 runs (100 atoms): 2,402 to 3,167 s each on 16 vCPUs (AMD EPYC).", "r²SCAN+rVV10 force constants in VASP, 4 runs (100 atoms): 999 to 1,543 s each on 16 vCPUs (AMD EPYC).", "r²SCAN+rVV10 elastic constants in VASP, 6 runs (98 to 100 atoms): 1,985 to 2,795 s each on 16 vCPUs (AMD EPYC).", "HSE06 levels in VASP, 4 runs (100 atoms): 169 to 328 s each on 16 vCPUs (AMD EPYC, Intel Xeon).", "r²SCAN optical spectrum in VASP, 4 runs (100 atoms): 737 to 1,221 s each on 16 vCPUs (AMD EPYC)."]}